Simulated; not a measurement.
{"formula": "CaPuTe2", "space_group": "P-3m1", "property": "relaxed structure and formation energy", "method": {"name": "r²SCAN+rVV10", "program": "dft", "known_error": "On compounds of Pa to Cm in our tests, with or without rVV10, it missed over 50 measured formation enthalpies by 0.07 to 0.08 eV per atom and 147 volumes by 2.2% on average."}, "notes": ["A learned potential took the relaxation's first steps, and DFT finished it. No distortion of lower symmetry was looked for, except any that an order of spins or orbitals brings, so the crystal may be unstable against one.", "The values with spin–orbit coupling rest on a further run, with no atom moved and the spins started along c. All the others leave it out. With Pa to Cm we haven't tested the coupling's effect on the formation energy against measurement, and it can differ much between functionals and between programs.", "The hull is built from a list of measured and predicted phases of these elements, in the same method. Most of those were relaxed by a learned potential and then loosely by DFT, which in a few left the potential's cell as it was.", "In our tests the cohesive energies of Th to Cm missed by up to 1 eV per atom.", "The density takes Pu's mass number as 244.", "The states at the Fermi level are averaged over about 0.1 eV.", "A label such as Ca1 counts that element's sites, in the structure's order.", "Our list of phases has no other structure of this formula, so none was compared.", "A partly filled 5f shell has several states in r²SCAN, and a calculation can end in one that is up to 0.1 eV per atom above the lowest, with another gap and another ranking of the magnetic orders. In our tests, r²SCAN's volumes for metals with moments on plutonium ran from 6% too small to 10% too large.", "The moments on plutonium are the spins alone, without the orbital moment, which opposes the spin and is usually as large or larger. The real moments on plutonium, and their order, may be quite different, and in many such metals they vanish. With five 5f electrons plutonium's real moment is about 1 μB at most, and with six it is zero, so a larger spin here doesn't mean a larger real moment.", "Plutonium has no stable isotope, so this crystal is radioactive.", "DFT can miss strong correlation in the 5f bands of plutonium, so the real states at the Fermi level may be quite different.", "r²SCAN+rVV10 can give a metal moments that are too large, or that the real one lacks, and can choose the wrong order."], "caution": "Some of these results are doubtful; see the notes after them.", "values": {"formation_energy_eV_per_atom": -1.689, "energy_above_hull_meV_per_atom": 0, "cohesive_energy_eV_per_atom": 4.42, "band_gap_eV": 0.0, "states_at_fermi_level_per_eV_per_atom": 0.32, "unenhanced_sommerfeld_coefficient_mJ_per_K2_per_mol_of_atoms": 0.76, "density_g_per_cm3": 7.06, "volume_Å3_per_atom": 31.69, "magnetic_order": "ferromagnetic", "kind_of_order_is_decided_in_this_method": false, "net_moment_μB_per_formula_unit": 5.87, "formation_energy_with_spin_orbit_eV_per_atom": -1.636, "band_gap_with_spin_orbit_eV": 0.0, "states_at_fermi_level_with_spin_orbit_per_eV_per_atom": 0.45, "dimensions_of_bonding": 3, "is_polar": false, "nearest_neighbours_Å": {"Pu–Te": 3.15, "Ca–Te": 3.16}, "neighbours": {"Ca1 and Ca2": "6 Te at 3.16 Å [CaTe₆ octahedron]", "Pu1 and Pu2": "6 Te at 3.15 to 3.19 Å [PuTe₆ octahedron]", "Te1": "3 Ca at 3.16 Å and 3 Pu at 3.19 Å", "Te2": "6 Pu (3 at 3.15 and 3 at 3.16 Å)", "Te3": "6 Ca at 3.16 Å"}, "lowest_mixture_of_other_formulas": [{"formula": "CaTe", "space_group": "Fm-3m", "share_of_atoms": 0.5, "formation_energy_eV_per_atom": -1.927, "structure_is_from": "the Materials Project"}, {"formula": "PuTe", "space_group": "Fm-3m", "share_of_atoms": 0.5, "formation_energy_eV_per_atom": -1.446, "structure_is_from": "the Materials Project"}], "energy_above_that_mixture_meV_per_atom": -3}, "structure": {"cell": {"a": 4.463, "c": 22.053}, "sites": [["Ca", "1a", 0, 0, 0], ["Ca", "2d", "1/3", "2/3", 0.1662], ["Pu", "1b", 0, 0, 0.5], ["Pu", "2d", "1/3", "2/3", 0.6653], ["Te", "2c", 0, 0, 0.2494], ["Te", "2d", "1/3", "2/3", 0.4172], ["Te", "2d", "1/3", "2/3", 0.9166]], "relaxed_in": "r²SCAN+rVV10", "before_relaxation": {"source": "a calculated one from the Alexandria database", "space_group": "P-3m1", "cell": {"a": 4.477, "c": 22.038}, "sites": [["Ca", "1a", 0, 0, 0], ["Ca", "2d", "1/3", "2/3", 0.168], ["Pu", "1b", 0, 0, 0.5], ["Pu", "2d", "1/3", "2/3", 0.6635], ["Te", "2c", 0, 0, 0.2525], ["Te", "2d", "1/3", "2/3", 0.4179], ["Te", "2d", "1/3", "2/3", 0.9157]]}}, "notes_on_the_results": {"notes": ["Through its 6 Te, Ca1 shares edges with 12 Ca, and corners with 6 Ca (Ca–Te–Ca 180°). Through its 6 Te, Ca2 shares edges with 9 Ca and 3 Pu, and corners with 3 Ca (Ca–Te–Ca 180°) and 3 Pu. Through its 6 Te, Pu1 shares edges with 12 Pu, and corners with 6 Pu (Pu–Te–Pu 180°). Through its 6 Te, Pu2 shares edges with 3 Ca and 9 Pu, and corners with 3 Ca and 3 Pu (Pu–Te–Pu 180°).", "The formation energy is relative to fcc Ca, distorted δ-Pu (not its usual form, antiferromagnetic in r²SCAN+rVV10, unlike the real metal) and trigonal Te.", "The magnetic order is undecided, since the lowest states are too close to rank with confidence."]}, "run_times": {"relaxation_and_ground_state": ["The learned potential PET-OMat, first guess at the structure, which DFT may not use (12 atoms): 7 s on 4 vCPUs (AMD EPYC).", "r²SCAN+rVV10 single point (12 atoms, 36 k-points, spin-polarised): 2.1 min on 4 vCPUs (Intel Xeon).", "r²SCAN+rVV10 single point, 14 runs (spin-polarised): from 48 s (12 atoms, 128 k-points, light settings) to 9.2 min (48 atoms, 32 k-points, light settings) on 16 vCPUs (Intel Xeon), summing to 38 min.", "r²SCAN+rVV10 relaxation (12 atoms, 144 k-points, spin-polarised, 6 steps): 1.7 min on 16 vCPUs (AMD EPYC).", "r²SCAN+rVV10 single point with band energies (12 atoms, 288 k-points, bands at 77 k-points, spin-polarised): 2.5 min on 16 vCPUs (Intel Xeon).", "r²SCAN+rVV10 single point with density of states (12 atoms, 98 k-points, 784-point k-mesh for the density of states, spin-polarised): 1.9 min on 16 vCPUs (Intel Xeon).", "r²SCAN+rVV10+SOC single point with density of states (12 atoms, 98 k-points, 784-point k-mesh for the density of states): 19 min on 16 vCPUs (Intel Xeon).", "Together these used 17 vCPU-hours."]}}